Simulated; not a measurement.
{"formula": "ScTa2Mn9", "space_group": "R-3m", "property": "altermagnetism and spin splitting", "method": {"name": "r²SCAN", "program": "dft", "known_error": "Its classing of a given order agreed with a second analysis for all 137 antiferromagnets in our tests, so it is as sure as the calculated order and structure."}, "notes": ["The values leave out spin–orbit coupling.", "The remaining notes are on the crystal's structure and ground state.", "r²SCAN can give a metal moments that are too large, or that the real one lacks, and can choose the wrong order.", "r²SCAN's large moments on Mn made several metals' volumes over 5% too large in our tests."], "caution": "The crystal's structure or ground state is in some doubt; see the notes after the results.", "values": {"is_altermagnet": false, "largest_spin_moment_within_a_sphere_μB": 3.36}, "structure": {"cell": {"a": 5.029, "c": 24.279}, "sites": [["Sc", "3a", 0, 0, 0], ["Ta", "6c", 0, 0, 0.142], ["Mn", "3b", 0, 0, 0.5], ["Mn", "6c", 0, 0, 0.3371], ["Mn", "18h", 0.1617, 0.8383, 0.2465]], "relaxed_in": "r²SCAN", "starting_structure": "a calculated one from the Alexandria database"}, "ground_state": {"method": "r²SCAN", "program": "dft", "energy_above_hull_meV_per_atom": 75, "magnetic_order": "antiferromagnetic"}, "notes_on_the_results": {"notes": ["In the calculated order, spins are opposed in 2/3 of the Mn3–Mn3 pairs at 2.44 Å and in all of the Mn1–Mn3 pairs at 2.45 Å. An element's sites are numbered as they come in the structure. The real crystal's pattern can be another.", "It isn't an altermagnet, since a translation takes one spin's atoms to the other's, which makes the two spins' bands the same at every k-point. None of the orders that were searched is one.", "The remaining notes are on the crystal's structure and ground state.", "In its magnetic order, a distortion strains the crystal by up to 1.2% and shifts atoms by up to 0.09 Å, which is averaged out in the structure that is given."]}}